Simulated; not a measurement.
{"material": "amorphous SiO₂/largely crystalline HfO₂ with an oxide layer of 50% Ba and 50% Th", "family": "dipole layers between amorphous silica and largely crystalline hafnia", "design": {"dopant": "Ba", "codopant": "Th", "share": 50}, "added_cations_1e14_per_cm2": {"Ba": 3.63, "Th": 3.63}, "method": "Learned potentials made this structure. NEP89 quenched the two films, and PET-MAD relaxed them, and then, with every mass set to 25 u, melted the middle of the stack at 5000 K, held it at 3200 K for 4.5 ps, cooled it to 1400 K in 9 ps and then to 100 K, and relaxed it. r²SCAN at 500 eV (PAW, Γ point, dipole correction) then relaxed it for up to 12 steps, towards 0.12 eV/Å. Atoms tagged 0 stayed where the potentials put them, and those tagged 2 moved as one body. The undoped stacks' and crystalline oxides' values were calculated beforehand in the DFT code, with the same PAW files. A threshold shift is the vacuum step of a blank, which is the same stack with a layer of HfO₂, less this stack's.", "check_against_measurements": "This method missed its check: for six elements, differences between mean shifts were 0.32 V off, where 0.25 was allowed and predicting no change gives 0.44. That supports a large change's direction, and not its size. The other quantities are unchecked. No measured shift was compared for Ba. No measured shift was compared for Th.", "limits": "There is no silicon channel, gate metal or fixed charge, and the layer was put at the interface by hand. The potentials have no explicit long-range electrostatics. PET-MAD's energies favour large dipoles more than r²SCAN's do, so it probably exaggerates differences between layers. The slab's free faces can set its gap. The melt's height is fixed by an assumed volume for each oxide, which the added thickness mostly repeats.", "note": "This is one small glass. Its step scatters from glass to glass by 0.6 to 1.2 V, depending on the layer, so only the mean of many is a prediction. A state's shares are as the DFT code divides it among the atoms, and another division would give other shares.", "zero_of_the_shifts": "The blank only adds HfO₂ to HfO₂, which should shift nothing, yet its vacuum step lies 0.26 ± 0.05 V from that of the stack with no layer, for an unknown cause. So the zero of these shifts is unsure by about that much, and those from the blank were mostly more negative than the measured ones.", "threshold_shift_of_all_cells_V": {"mean": -1.018, "standard_error": 0.074, "cells": 128, "mean_from_the_stack_with_no_layer": -0.753}, "r2SCAN": {"vacuum_step_hafnia_less_silica_eV": 0.052, "slab_gap_eV": 4.073, "highest_filled_state_shares": {"Si": 0.0, "O": 0.95, "Hf": 0.05, "Ba": 0.0, "Th": 0.0}, "lowest_empty_state_shares": {"Si": 0.22, "O": 0.68, "Hf": 0.01, "Ba": 0.05, "Th": 0.04}, "threshold_shift_V": -1.918, "largest_force_left_eV_per_angstrom": 0.09, "dopants": {"Ba": {"effective_coordination_number": 5.28, "oxygen_bond_angstrom": 2.675, "share_of_its_oxygens_on_Si": 0.42, "share_of_its_oxygens_on_Hf": 0.53}, "Th": {"effective_coordination_number": 5.23, "oxygen_bond_angstrom": 2.327, "share_of_its_oxygens_on_Si": 0.5, "share_of_its_oxygens_on_Hf": 0.4}}, "Si_O_Si_bridges": 43, "oxygens_on_one_Si": 10, "O_O_bonds": 0}, "structure_from_the_learned_potentials": {"cell_angstrom": [10.5, 10.5, 30.0], "elements": "Si O O O O Si O Si O O O O O O O O Si O O O O Si Si O Si Si Si Si O O O O O O O O O Si O O O Si Si O O O Si O Si Si Si Si O O Si O O O O O O O Si Si O O Si Si O Si O O O O O O O Hf O O O O O O Hf Hf Hf Hf Hf Hf Hf O O Hf Hf Hf Hf Hf Hf Hf Hf Hf Hf O O O O O Hf O O O Hf O O Hf O O O O O O O O O O O O O Hf O O Hf O O O O O Hf O O O O O Ba O Ba Ba O Th O Th Ba O O Th O Th O O O O O O", "tags": "00000110011001011111111110001000100000011011111001110100100101001111111022111212111212111222212111111221221221112122111222122212221122221112211211111111111111111111", "positions_angstrom": [[9.438, 1.567, 7.504], [3.667, 6.087, 7.663], [10.252, 8.343, 5.883], [7.912, 2.169, 7.656], [0.241, 3.894, 8.785], [0.876, 9.371, 11.145], [5.769, 7.988, 14.474], [0.986, 3.529, 7.411], [6.335, 0.138, 7.418], [7.529, 5.461, 10.789], [7.476, 9.352, 12.932], [3.45, 8.221, 9.186], [4.907, 9.695, 5.526], [0.975, 2.202, 11.036], [9.073, 8.654, 8.382], [2.025, 3.544, 12.863], [2.24, 4.906, 13.779], [5.706, 1.425, 12.036], [2.535, 4.527, 15.341], [4.654, 9.469, 12.589], [2.974, 9.299, 14.658], [6.732, 6.866, 10.61], [5.699, 1.93, 13.601], [0.701, 5.61, 13.884], [9.095, 5.173, 10.414], [6.342, 1.71, 7.773], [2.511, 9.424, 8.596], [1.383, 8.343, 6.086], [10.09, 10.023, 12.007], [2.467, 2.821, 7.534], [5.47, 8.047, 7.466], [5.261, 2.635, 6.957], [7.001, 2.921, 13.755], [9.355, 0.16, 6.723], [1.267, 4.969, 6.737], [10.402, 2.577, 6.648], [9.43, 6.233, 9.123], [3.481, 10.419, 5.938], [10.253, 1.352, 8.897], [1.708, 10.08, 9.88], [5.55, 6.614, 9.559], [2.72, 5.62, 6.416], [5.991, 8.628, 13.023], [9.197, 3.515, 10.534], [5.866, 1.959, 9.369], [6.044, 7.261, 12.037], [2.393, 2.248, 11.911], [7.583, 8.795, 6.138], [6.082, 9.27, 6.603], [5.225, 2.429, 10.813], [3.124, 9.805, 13.13], [9.321, 7.76, 9.634], [2.229, 6.995, 5.653], [5.457, 0.939, 14.839], [9.071, 9.065, 6.794], [2.196, 9.582, 5.368], [2.027, 8.993, 12.212], [1.453, 8.596, 7.692], [3.56, 4.339, 5.75], [7.899, 7.968, 10.423], [3.37, 10.364, 7.578], [0.15, 8.106, 10.453], [4.518, 7.212, 8.475], [3.714, 2.834, 6.437], [9.362, 10.196, 14.585], [9.994, 5.731, 11.638], [9.136, 9.344, 13.24], [9.764, 6.154, 13.208], [3.567, 2.341, 10.813], [10.46, 2.68, 9.874], [5.533, 3.924, 11.333], [3.457, 1.497, 5.507], [0.272, 9.847, 22.606], [3.776, 2.073, 22.814], [0.21, 8.775, 18.837], [7.058, 6.201, 18.912], [2.019, 0.715, 20.559], [7.275, 0.601, 24.195], [5.528, 3.459, 20.874], [7.27, 9.846, 22.607], [5.395, 7.752, 17.152], [3.726, 8.822, 19.048], [2.03, 3.437, 20.91], [5.522, 7.007, 24.625], [7.213, 4.933, 20.565], [3.774, 0.599, 24.193], [9.077, 2.205, 19.379], [7.327, 10.077, 20.465], [2.064, 7.468, 19.216], [2.023, 8.438, 23.09], [9.024, 3.191, 23.11], [9.021, 4.565, 24.579], [2.024, 1.751, 24.63], [9.009, 7.378, 19.064], [5.523, 8.437, 23.09], [0.254, 10.052, 20.443], [2.036, 2.186, 19.117], [5.599, 2.222, 19.23], [5.426, 7.498, 19.235], [3.741, 4.853, 20.448], [3.82, 10.186, 20.482], [7.272, 5.857, 24.204], [3.772, 5.858, 24.204], [2.062, 5.99, 20.736], [9.022, 7.006, 24.625], [5.522, 9.812, 24.557], [8.89, 3.611, 16.317], [2.021, 4.565, 24.579], [5.524, 3.189, 23.111], [5.567, 8.725, 20.914], [8.982, 5.97, 20.588], [2.128, 1.975, 17.012], [0.272, 5.857, 24.203], [5.452, 6.003, 20.77], [3.771, 4.597, 22.625], [0.274, 0.601, 24.193], [9.046, 0.749, 20.778], [7.333, 8.777, 18.887], [3.676, 3.567, 18.833], [0.272, 4.599, 22.624], [5.523, 4.566, 24.579], [7.273, 4.599, 22.624], [1.932, 8.699, 20.917], [0.273, 2.076, 22.814], [9.026, 9.81, 24.558], [2.022, 7.007, 24.623], [3.915, 1.079, 18.884], [3.773, 7.321, 22.808], [0.272, 7.32, 22.807], [9.023, 8.436, 23.09], [9.074, 3.44, 21.0], [0.352, 6.272, 18.994], [2.025, 3.19, 23.11], [9.024, 1.749, 24.632], [7.273, 7.32, 22.807], [7.275, 2.075, 22.816], [2.13, 7.53, 17.03], [8.845, 6.657, 17.157], [0.311, 4.867, 20.529], [5.526, 1.75, 24.632], [2.024, 9.812, 24.558], [3.768, 6.27, 18.884], [9.034, 8.701, 20.903], [3.768, 9.846, 22.605], [1.01, 9.947, 16.526], [5.612, 0.73, 20.697], [0.475, 5.111, 16.786], [6.904, 9.757, 16.369], [2.649, 0.914, 12.858], [3.965, 2.799, 16.115], [7.368, 1.06, 18.863], [3.897, 7.185, 15.72], [9.401, 2.675, 14.012], [9.632, 7.776, 13.362], [5.79, 2.821, 17.232], [5.878, 4.964, 13.269], [5.412, 5.152, 15.515], [7.318, 4.89, 16.934], [0.181, 0.99, 18.823], [8.469, 5.382, 13.784], [3.477, 5.875, 13.404], [0.274, 3.529, 18.973], [7.468, 3.638, 19.01], [4.517, 3.079, 13.811]]}, "structure_after_r2SCAN": {"cell_angstrom": [10.5, 10.5, 30.0], "elements": "Si O O O O Si O Si O O O O O O O O Si O O O O Si Si O Si Si Si Si O O O O O O O O O Si O O O Si Si O O O Si O Si Si Si Si O O Si O O O O O O O Si Si O O Si Si O Si O O O O O O O Hf O O O O O O Hf Hf Hf Hf Hf Hf Hf O O Hf Hf Hf Hf Hf Hf Hf Hf Hf Hf O O O O O Hf O O O Hf O O Hf O O O O O O O O O O O O O Hf O O Hf O O O O O Hf O O O O O Ba O Ba Ba O Th O Th Ba O O Th O Th O O O O O O", "tags": "00000110011001011111111110001000100000011011111001110100100101001111111022111212111212111222212111111221221221112122111222122212221122221112211211111111111111111111", "positions_angstrom": [[9.438, 1.567, 7.504], [3.667, 6.087, 7.663], [10.252, 8.343, 5.883], [7.912, 2.169, 7.656], [0.241, 3.894, 8.785], [0.92, 9.351, 11.102], [5.858, 8.064, 14.36], [0.986, 3.529, 7.411], [6.335, 0.138, 7.418], [7.56, 5.476, 10.806], [7.548, 9.359, 12.79], [3.45, 8.221, 9.186], [4.907, 9.695, 5.526], [0.977, 2.208, 11.028], [9.073, 8.654, 8.382], [2.116, 3.509, 12.812], [2.419, 4.922, 13.616], [5.783, 1.363, 11.902], [2.796, 4.618, 15.174], [4.71, 9.476, 12.421], [3.097, 9.243, 14.532], [6.771, 6.882, 10.563], [5.844, 1.876, 13.459], [0.914, 5.674, 13.744], [9.118, 5.161, 10.402], [6.342, 1.71, 7.773], [2.511, 9.424, 8.596], [1.383, 8.343, 6.086], [10.141, 10.02, 11.926], [2.467, 2.821, 7.534], [5.47, 8.047, 7.466], [5.261, 2.635, 6.957], [7.142, 2.876, 13.547], [9.355, 0.16, 6.723], [1.267, 4.969, 6.737], [10.402, 2.577, 6.648], [9.43, 6.233, 9.123], [3.481, 10.419, 5.938], [10.253, 1.352, 8.897], [1.719, 10.108, 9.85], [5.589, 6.607, 9.516], [2.72, 5.62, 6.416], [6.048, 8.667, 12.907], [9.179, 3.5, 10.507], [5.854, 1.878, 9.318], [6.076, 7.277, 11.966], [2.428, 2.207, 11.859], [7.583, 8.795, 6.138], [6.082, 9.27, 6.603], [5.228, 2.37, 10.736], [3.197, 9.762, 13.02], [9.359, 7.756, 9.622], [2.229, 6.995, 5.653], [5.62, 0.871, 14.673], [9.071, 9.065, 6.794], [2.196, 9.582, 5.368], [2.088, 8.936, 12.126], [1.453, 8.596, 7.692], [3.56, 4.339, 5.75], [7.938, 7.974, 10.398], [3.37, 10.364, 7.578], [0.211, 8.082, 10.399], [4.518, 7.212, 8.475], [3.714, 2.834, 6.437], [9.419, 10.162, 14.478], [10.06, 5.682, 11.598], [9.187, 9.312, 13.134], [9.906, 6.126, 13.173], [3.576, 2.268, 10.736], [10.455, 2.676, 9.874], [5.556, 3.881, 11.142], [3.457, 1.497, 5.507], [0.529, 9.755, 22.277], [4.033, 1.981, 22.485], [0.431, 8.687, 18.541], [7.316, 6.087, 18.605], [2.28, 0.62, 20.224], [7.532, 0.509, 23.865], [5.752, 3.363, 20.527], [7.528, 9.755, 22.278], [5.703, 7.605, 16.91], [3.989, 8.739, 18.727], [2.299, 3.342, 20.584], [5.78, 6.916, 24.296], [7.464, 4.83, 20.252], [4.031, 0.507, 23.864], [9.323, 2.13, 19.03], [7.588, 9.986, 20.156], [2.307, 7.381, 18.929], [2.28, 8.346, 22.761], [9.281, 3.1, 22.781], [9.278, 4.474, 24.25], [2.281, 1.659, 24.301], [9.261, 7.277, 18.78], [5.78, 8.346, 22.761], [0.496, 9.969, 20.133], [2.25, 2.097, 18.814], [5.898, 2.119, 18.907], [5.69, 7.392, 18.954], [3.981, 4.753, 20.109], [4.081, 10.108, 20.151], [7.529, 5.766, 23.875], [4.029, 5.766, 23.875], [2.328, 5.896, 20.434], [9.279, 6.915, 24.296], [5.779, 9.72, 24.228], [9.14, 3.392, 16.194], [2.278, 4.474, 24.25], [5.781, 3.098, 22.782], [5.821, 8.646, 20.599], [9.226, 5.877, 20.296], [2.26, 1.936, 16.701], [0.53, 5.765, 23.874], [5.691, 5.902, 20.458], [4.028, 4.506, 22.296], [0.531, 0.509, 23.864], [9.287, 0.673, 20.44], [7.595, 8.667, 18.607], [3.84, 3.517, 18.429], [0.529, 4.507, 22.294], [5.78, 4.474, 24.249], [7.53, 4.508, 22.295], [2.182, 8.621, 20.595], [0.53, 1.984, 22.485], [9.283, 9.718, 24.229], [2.279, 6.915, 24.294], [4.182, 1.025, 18.531], [4.03, 7.229, 22.479], [0.529, 7.229, 22.477], [9.28, 8.345, 22.761], [9.326, 3.35, 20.67], [0.601, 6.184, 18.725], [2.282, 3.098, 22.781], [9.281, 1.658, 24.303], [7.53, 7.229, 22.478], [7.532, 1.984, 22.486], [2.287, 7.458, 16.797], [9.117, 6.546, 16.875], [0.558, 4.778, 20.23], [5.783, 1.658, 24.303], [2.281, 9.721, 24.229], [4.012, 6.182, 18.545], [9.292, 8.615, 20.593], [4.025, 9.754, 22.276], [1.137, 9.873, 16.271], [5.874, 0.644, 20.368], [0.693, 4.993, 16.548], [7.111, 9.72, 16.174], [2.658, 0.858, 12.778], [4.138, 2.786, 15.973], [7.618, 0.945, 18.515], [4.09, 7.104, 15.596], [9.555, 2.487, 13.908], [9.701, 7.752, 13.252], [6.058, 2.799, 16.937], [5.965, 4.9, 13.065], [5.623, 5.104, 15.279], [7.57, 4.814, 16.625], [0.426, 0.893, 18.508], [8.679, 5.33, 13.843], [3.667, 5.812, 13.129], [0.522, 3.438, 18.685], [7.713, 3.532, 18.711], [4.646, 3.012, 13.636]]}, "run_times": ["melt and quench of 2 cells with the learned potential PET-MAD, 64 runs (164 atoms): 2,105 to 6,146 s each on 4 vCPUs (AMD EPYC, Intel Xeon).", "r²SCAN relaxation, 128 runs (164 atoms): 163 to 2,644 s each on 16 vCPUs (AMD EPYC, Intel Xeon).", "HSE06 single point, 4 runs (164 atoms): 470 to 730 s each on 16 vCPUs (AMD EPYC, Intel Xeon)."]}